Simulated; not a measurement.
{"formula": "LaF3", "space_group": "Pmmn", "property": "phonon spectrum", "method": {"name": "harmonic phonons by finite displacements in r²SCAN", "program": "Our DFT code for the forces and phonopy 4.13 for the interpolation, with our own scripts for the force constants and sums", "known_error": "In our tests of r²SCAN, 11 of 136 crystals with a measured structure had an imaginary mode, and in 7 crystals whose lowest mode was at 20i to 73i cm⁻¹, VASP's lay within 9 cm⁻¹ of it."}, "notes": ["The force constants are from frozen waves at 14 distinct wavevectors, on a superlattice that is at least 16 Å across.", "The LO–TO splitting is from Born charges and ε∞ found by perturbation theory in our DFT code with r²SCAN.", "The optical frequencies at Γ are without the shift of the longitudinal modes.", "The zone's boundary is listed only where a wave doubles the cell.", "The dispersion's lines are in the reciprocal axes of the conventional cell, and run from Γ up to the wave that doubles the primitive cell. A point with * is interpolated, which is least sure for the lowest branches, and can make a real mode imaginary. At ζ = 0 the longitudinal modes have their shift for that direction.", "A negative frequency is an imaginary one.", "Wavevectors q are in the reciprocal axes of the conventional cell.", "The remaining notes are on the crystal's structure and ground state.", "The gap of a halide in r²SCAN is typically 25 to 35% too narrow, by our tests."], "caution": "Some of these results are doubtful; see the notes after them.", "values": {"has_imaginary_modes": true, "most_imaginary_frequency_cm-1": -116, "most_imaginary_at": "q = (0, 0, 1/2)", "highest_frequency_cm-1": 483, "optical_frequencies_at_gamma_cm-1": [91, 115, 133, 136, 144, 144, 173, 184, 199, 216, 224, 232, 297, 302, 313, 339, 348, 362, 370, 428, 443], "highest_longitudinal_frequency_at_gamma_cm-1": 477, "frequencies_at_zone_boundary_cm-1": {"q = (0, 0, 1/2)": [-116, 59, 85, 86, 93, 112, 137, 148, 156, 183, 208, 233, 235, 248, 303, 318, 333, 336, 337, 339, 340, 366, 413, 483], "q = (0, 1/2, 1/2)": [-42, -42, 98, 98, 103, 103, 153, 153, 171, 171, 232, 232, 248, 248, 277, 277, 321, 321, 361, 361, 380, 380, 434, 434], "q = (1/2, 0, 0)": [44, 44, 96, 96, 114, 114, 136, 136, 163, 163, 177, 177, 230, 230, 308, 308, 343, 343, 348, 348, 355, 355, 451, 451], "q = (1/2, 1/2, 0)": [58, 58, 80, 80, 96, 96, 164, 164, 186, 186, 217, 217, 240, 240, 309, 309, 313, 313, 351, 351, 405, 405, 409, 409], "q = (1/2, 0, 1/2)": [84, 84, 90, 90, 110, 110, 167, 167, 174, 174, 194, 194, 220, 220, 251, 251, 329, 329, 365, 365, 395, 395, 428, 428], "q = (1/2, 1/2, 1/2)": [90, 90, 116, 116, 134, 134, 167, 167, 181, 181, 192, 192, 236, 236, 269, 269, 334, 334, 335, 335, 383, 383, 437, 437], "q = (0, 1/2, 0)": [91, 91, 91, 91, 128, 128, 159, 159, 174, 174, 217, 217, 260, 260, 265, 265, 319, 319, 362, 362, 386, 386, 433, 433]}, "dispersion_cm-1": {"(ζ, 0, 0)": {"ζ = 0": [0, 0, 0, 91, 115, 133, 135, 144, 144, 184, 199, 216, 224, 232, 297, 297, 313, 339, 348, 362, 370, 428, 433, 443], "ζ = 1/8*": [20, 32, 61, 75, 125, 130, 135, 137, 144, 176, 206, 206, 214, 250, 273, 315, 318, 338, 349, 361, 364, 415, 440, 446], "ζ = 1/4*": [24, 44, 63, 112, 114, 125, 135, 141, 154, 156, 189, 202, 216, 250, 270, 321, 334, 335, 345, 358, 358, 395, 446, 450], "ζ = 3/8*": [-40, 74, 90, 102, 109, 112, 132, 154, 157, 173, 175, 175, 224, 237, 290, 323, 332, 340, 347, 352, 358, 370, 449, 452], "ζ = 1/2": [44, 44, 96, 96, 114, 114, 136, 136, 163, 163, 177, 177, 230, 230, 308, 308, 343, 343, 348, 348, 355, 355, 451, 451]}, "(0, ζ, 0)": {"ζ = 0": [0, 0, 0, 91, 115, 133, 144, 144, 173, 178, 199, 216, 224, 232, 295, 297, 302, 339, 348, 362, 370, 420, 428, 443], "ζ = 1/8*": [24, 24, 40, 104, 115, 131, 143, 151, 172, 178, 196, 216, 228, 235, 293, 298, 299, 342, 342, 367, 370, 416, 429, 442], "ζ = 1/4*": [48, 48, 75, 112, 124, 128, 143, 169, 170, 175, 188, 220, 239, 243, 284, 289, 307, 331, 349, 369, 374, 407, 430, 439], "ζ = 3/8*": [71, 71, 99, 105, 117, 136, 150, 168, 171, 180, 194, 224, 252, 254, 271, 277, 314, 323, 357, 366, 380, 396, 431, 436], "ζ = 1/2": [91, 91, 91, 91, 128, 128, 159, 159, 174, 174, 217, 217, 260, 260, 265, 265, 319, 319, 362, 362, 386, 386, 433, 433]}, "(0, 0, ζ)": {"ζ = 0": [0, 0, 0, 91, 115, 133, 135, 144, 173, 184, 199, 216, 224, 232, 297, 302, 313, 336, 339, 362, 368, 370, 428, 477], "ζ = 1/8*": [19, 28, 28, 65, 113, 136, 137, 144, 165, 184, 203, 224, 225, 232, 295, 305, 315, 334, 339, 361, 366, 370, 425, 478], "ζ = 1/4*": [-61, 36, 54, 56, 106, 132, 141, 147, 154, 183, 207, 228, 233, 240, 293, 311, 319, 329, 338, 356, 361, 368, 419, 480], "ζ = 3/8*": [-103, 51, 77, 78, 94, 122, 138, 149, 154, 183, 208, 231, 234, 248, 299, 316, 327, 327, 337, 348, 351, 367, 415, 482], "ζ = 1/2": [-116, 59, 85, 86, 93, 112, 137, 148, 156, 183, 208, 233, 235, 248, 303, 318, 333, 336, 337, 339, 340, 366, 413, 483]}}, "density_of_states": {"bin_width_cm-1": 25, "percent_of_modes": [0, 2, 4, 6, 7, 7, 9, 9, 5, 6, 4, 3, 4, 10, 7, 4, 3, 5, 1, 0], "percent_imaginary": 1.5}, "mean_frequency_cm-1": null, "zero_point_energy_meV_per_atom": null, "vibrational_entropy_J_per_K_mol_atoms": null, "isochoric_heat_capacity_J_per_K_mol_atoms": null}, "structure": {"origin_choice": 2, "cell": {"a": 4.149, "b": 5.262, "c": 4.642}, "sites": [["La", "2a", 0.25, 0.25, 0.224], ["F", "2b", 0.25, 0.75, 0.116], ["F", "4e", 0.25, 0.0031, 0.6715]], "relaxed_in": "r²SCAN", "starting_structure": "a calculated one from the Materials Project"}, "ground_state": {"method": "r²SCAN", "program": "our DFT code", "energy_above_hull_meV_per_atom": 95, "magnetic_order": "none"}, "notes_on_the_results": {"notes": ["There are imaginary modes at 4 of the 14 wavevectors that were calculated. The lowest calculated mode is 116i cm⁻¹ at q = (0, 0, 1/2). It has 98% of its kinetic energy on F. F moves furthest. So the crystal would distort at 0 K, unless zero-point motion prevents it. Heat can make such a structure stable, which harmonic phonons can't show.", "The sums over the modes don't count as values, since they need every mode to be real. With every imaginary mode, which is 1.5% of all, taken as a real one of the same size, the sums over the zone give a mean frequency of 235 cm⁻¹, a zero-point energy of 43.7 meV per atom, and at 298 K an entropy of 27.6 and a heat capacity of 22.0 J/(K·mol of atoms).", "The remaining notes are on the crystal's structure and ground state.", "The crystal lies 95 meV per atom above another structure of this formula, a measured one (COD 9017319) in space group P-3c1."]}, "run_times": {"this_property": ["Our DFT code, r²SCAN single point, 35 runs: from 8 s (8 atoms, 128 k-points) to 25 s (16 atoms, 64 k-points) on 4 vCPUs (AMD EPYC), summing to 11 min.", "Our DFT code, r²SCAN single point, 39 runs (32 atoms, 32 k-points): 9 to 23 s each on 16 vCPUs, summing to 9.6 min.", "Our DFT code, r²SCAN DFPT permittivity and Born charges with their ground state (8 atoms, 96 k-points, further k-points of its own for the field's response): 15 s on 4 vCPUs (AMD EPYC).", "phonopy, phonon spectrum and thermal properties from given force constants (8 atoms): 2 s on 4 vCPUs (AMD EPYC).", "phonopy, phonon density of states from given force constants (8 atoms): 2 s on 4 vCPUs (AMD EPYC).", "phonopy, phonon dispersion from given force constants (8 atoms): 1 s on 4 vCPUs (AMD EPYC).", "Together these used 3.3 vCPU-hours."]}}